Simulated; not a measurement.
{"formula": "K5OIBr2", "space_group": "Immm", "property": "orbital make-up of the electronic states", "method": {"name": "r²SCAN+rVV10, with Löwdin's projections of the states", "program": "our DFT code", "known_error": "In our tests on 61 crystals, our DFT code and VASP agreed within 0.05 eV on a centre and 1 point on a share nine times in ten, but another choice of orbitals often changes a share by 10 to 60% of itself, and typically moves a centre by 0.1 eV, or by 0.3 for an early metal's d and 0.7 for a metal's p."}, "notes": ["Our DFT code projects the states on free atoms' orbitals, made orthogonal by Löwdin's method, and our own script averages over energy, so counts and shares are approximate.", "A shell's centre is the mean energy of the middle 80% of its filled states, over all its element's atoms, and its marks are the means around their 10% and 90% points. Its count includes its share of the bonds, so a formally empty shell has one too.", "What a shell has below the lowest energy that is counted, as in the 2s bands of N, O and F, is left out, so its count can be short.", "Energies are from the valence-band top, and states are counted down to −12 eV, or −17 for K 3p. A shell may have gaps between its marks, so its centre is a mean and needn't be a level. Weight in a distant band can pull a mark far out, and the centre too.", "The shares of the highest filled and the lowest empty state are means over any states that are degenerate with them. Those within 0.3 eV can differ, since a flatter band nearby can outweigh that state.", "These states are calculated without spin–orbit coupling, which would split Br 4p and I 5p.", "The remaining notes are on the crystal's structure and ground state.", "The gap in r²SCAN+rVV10 is typically 20 to 30% too narrow, by our tests."], "caution": "Some of these results are doubtful; see the notes after them.", "structure": {"cell": {"a": 5.093, "b": 7.579, "c": 15.389}, "sites": [["K", "2a", 0, 0, 0], ["K", "8l", 0, 0.269, 0.3776], ["O", "2b", 0, 0.5, 0.5], ["I", "2d", 0.5, 0, 0.5], ["Br", "4i", 0, 0, 0.2117]], "relaxed_in": "r²SCAN+rVV10", "starting_structure": "a calculated one from the Alexandria database"}, "values": {"filled_shells": {"K 3p": {"electrons_per_atom": 6.0, "centre_eV": -14.26, "lower_mark_eV": -14.6, "upper_mark_eV": -13.5}, "O 2p": {"electrons_per_atom": 5.4, "centre_eV": -0.54, "lower_mark_eV": -0.7, "upper_mark_eV": -0.2}, "I 5p": {"electrons_per_atom": 5.7, "centre_eV": -3.46, "lower_mark_eV": -3.9, "upper_mark_eV": -3.3}, "Br 4p": {"electrons_per_atom": 5.7, "centre_eV": -3.73, "lower_mark_eV": -4.0, "upper_mark_eV": -3.5}}, "shares_within_0.3_eV_of_the_valence_band_top_percent": {"O 2p": 92, "the rest": 7}, "shares_within_0.3_eV_of_the_conduction_band_bottom_percent": {"Br 4p": 1, "I 5p": 1, "O 2p": 1, "the rest": 98}, "shares_of_the_highest_filled_state_percent": {"O 2p": 93, "the rest": 6}, "shares_of_the_lowest_empty_state_percent": {"the rest": 100}}, "ground_state": {"method": "r²SCAN+rVV10", "program": "our DFT code", "energy_above_hull_meV_per_atom": 6, "magnetic_order": "none"}, "notes_on_the_results": {"notes": ["The highest energy at which K 3p holds most of the states is −12.79 eV, and the next band begins 8.65 eV above that.", "The rest of the states lies in shells that aren't named, such as most elements' outer s, or in no orbital, as between the atoms. At the conduction-band bottom it is so large that the named shells are a poor description. Most metals' empty p shells aren't projected on, so their neighbours' counts and shares take in part of that weight."]}, "run_times": {"this_property": ["Our DFT code, r²SCAN+rVV10 single point with density of states (9 atoms, 5×5×5 k-mesh, 12×12×12 k-mesh for the density of states): 30 s on 16 vCPUs (Intel Xeon)."]}}